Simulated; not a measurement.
{"formula": "CdGeAs2", "space_group": "I-42d", "property": "point defect", "of": {"defect": "Cd on Ge's site"}, "method": {"name": "HSE06 supercell at one k-point, with the atoms held where r²SCAN+rVV10 left them after a search in PBEsol, and corrected for its size", "program": "VASP 6.6.1, with our DFT code for the band gap and the permittivities, our DFT code for the step to the valence-band top, and pydefect 0.10.1 for the correction", "known_error": "This sort of defect wasn't checked systematically, but donors' levels deeper than 0.1 eV were 0.3 eV from measured ones on average, and anion vacancies' 0.5 eV. Any check of this hybrid's levels against measurement, here or in the notes, used r²SCAN's step from the supercell's highest filled level to the valence-band top. None was repeated with the hybrid's own step, which is used here. That step is calculated in our DFT code, and is taken to be the same in VASP."}, "notes": ["Only the nearest neighbours are listed, so longer bonds may be left out."], "caution": "Some of these results are doubtful; see the notes after them.", "values": {"host_band_gap_eV": 0.52, "stable_charges": [0, -1, -2], "further_charges_may_be_stable": true, "transition_levels": [{"charges": "0/-1", "above_valence_band_eV": null, "below_conduction_band_eV": null}, {"charges": "-1/-2", "above_valence_band_eV": null, "below_conduction_band_eV": null}]}, "structure": {"cell": {"a": 5.957, "c": 11.236}, "sites": [["Cd", "4a", 0, 0, 0], ["Ge", "4b", 0, 0, 0.5], ["As", "8d", 0.2784, 0.25, 0.125]], "relaxed_in": "r²SCAN+rVV10", "starting_structure": "a calculated one from the Materials Project"}, "ground_state": {"method": "r²SCAN+rVV10", "program": "our DFT code", "energy_above_hull_meV_per_atom": 0, "magnetic_order": "none"}, "notes_on_the_results": {"notes": ["Charges from 0 to −2 were calculated, in a supercell of 48 atoms whose images lie 11.0 Å apart. There, at one mean-value k-point, away from Γ, VASP relaxed six defect structures with PBEsol, and then, with r²SCAN+rVV10, the best at each charge that the defect held. A relaxation stops, often at its first step in the second functional, once it is predicted to gain under 4 meV more in the first or 8 meV in the second, and that gain is counted. One that runs out of steps may have up to 50 meV left. The size correction (after Kumagai and Oba) uses a static permittivity of 15.2 to 15.7 by axis, from our DFT code's perturbation theory with r²SCAN. That functional gives this crystal a direct gap of only 0.18 eV, so the permittivity is a rough one, from a coarse k-mesh that avoids the points of high symmetry.", "VASP then ran HSE06 on three of the defect's structures and on the perfect cell, with the atoms held. Those are the states that were stable in r²SCAN or might become so, and the hybrid hasn't tested any other charge. The valence-band top is the perfect cell's highest level, moved by HSE06's own step from its k-point to the true top, and the gap of 0.5 eV is HSE06's by our DFT code. The step from the perfect cell's highest filled level to the valence-band top is 0.47 eV, by two HSE06 runs in our DFT code on r²SCAN+rVV10's structures: the perfect supercell at its one k-point, and the crystal's own cell on a k-mesh. Having only one k-point shifts that level, usually downwards through the exact exchange, and counting the step from it cancels that error.", "A carrier is widely spread in the hybrid. In so small a cell its exchange with itself and the size correction then make its level too deep, so that isn't settled. In our tests such acceptors came out 0.15 to 0.35 eV deeper than measured.", "As the Fermi level rises through the gap, the defect's charge goes from 0 to −1, then −2. (0/−1) isn't settled, and came out 0.04 eV above the valence-band top and 0.48 eV below the conduction-band bottom. (−1/−2) isn't settled, and came out 0.38 eV above the valence-band top and 0.15 eV below the conduction-band bottom. No positive state was found to be stable in the gap.", "Counting from the valence-band top, the study from r²SCAN+rVV10's energies, in the same gap, has (0/−1) not settled; (−1/−2) at 0.28 eV.", "At a charge of −2, it has 4 As at 2.58 Å, where Ge had 4 As at 2.44 Å. At a charge of −1, with one unpaired electron and 38% of the atoms' spin on two As, it has 4 As at 2.57 to 2.61 Å, where Ge had 4 As at 2.44 Å. At a charge of 0, it has 4 As at 2.56 to 2.63 Å, where Ge had 4 As at 2.44 Å.", "At a charge of 0 and −1 a carrier has a wide orbital, which in so small a cell gains up to 0.11 eV too much by exchange with itself, so it may be bound that much less.", "No run was made at a positive charge, since the search stops where PBEsol shows no level of the defect's own for more holes, so such a state isn't ruled out. That near the conduction-band bottom, and at so high a charge, (−1/−2) may not lie in the gap at all, given the error of the correction for the cell's size.", "The remaining notes are on the crystal's structure and ground state.", "In r²SCAN+rVV10, a gap as narrow as this crystal's is often half the real one, or less."]}, "run_times": {"this_property": ["Our DFT code, r²SCAN single point, 2 runs (8 atoms): 5 s (75 k-points) and 8 s (200 k-points) on 4 vCPUs (AMD EPYC).", "Our DFT code, r²SCAN single point with band energies, 4 runs (8 atoms): from 6 s (147 k-points, bands at 3 k-points) to 13 s (5×5×5 k-mesh, bands at 4 k-points) on 4 vCPUs (AMD EPYC), summing to 39 s.", "Our DFT code, HSE06 single point (8 atoms, 75 k-points): 23 s on 16 vCPUs (AMD EPYC).", "Our DFT code, HSE06 single point with band energies (8 atoms, 75 k-points, bands at 3 k-points): 57 s on 16 vCPUs (AMD EPYC).", "Our DFT code, r²SCAN DFPT permittivity and Born charges with their ground state (8 atoms, 75 k-points): 13 min on 4 vCPUs (AMD EPYC).", "Our DFT code, r²SCAN DFPT Γ-point phonons with their ground state (8 atoms, 75 k-points): 9.9 min on 16 vCPUs (AMD EPYC).", "pydefect, finite-size charge corrections, 7 runs: 2 to 3 s each on 4 vCPUs (AMD EPYC), summing to 16 s.", "Our DFT code, HSE06 single point of the perfect supercell for the step to the valence-band top (48 atoms, 1 k-point): 11 s on 16 vCPUs (Intel Xeon).", "Our DFT code, HSE06 single point with band edges for the step to the valence-band top (8 atoms, 125 k-points): 9 s on 16 vCPUs (Intel Xeon).", "Its runs, timed or not, include those on the perfect crystal, and the semilocal search for the defect's structures."]}}